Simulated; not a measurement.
{"formula": "CrNi6Rh2", "space_group": "C2/m", "property": "relaxed structure and formation energy", "method": {"name": "r²SCAN", "program": "dft", "known_error": "On magnetic metals in our tests, it missed measured formation enthalpies by 0.08 eV per atom and volumes by 2% on average. Its competing phases and elements may have used any of our builds. Put on one zero, their energies agreed within 0.13 meV per atom in nine of ten, but about one magnetic run in fifty ended in another state."}, "notes": ["A learned potential took the relaxation's first steps, and DFT finished it. No distortion of lower symmetry was looked for, except any that an order of spins or orbitals brings, so the crystal may be unstable against one.", "The hull is built from a list of measured and predicted phases of these elements, in the same method. Most of those were relaxed by a learned potential and then loosely by DFT, which in a few left the potential's cell as it was.", "In our tests the cohesive energies of 22 transition metals missed by 0.4 eV per atom on average, and a compound carries its elements' errors in proportion.", "The states at the Fermi level are averaged over about 0.1 eV.", "A label such as Ni1 counts that element's sites, in the structure's order.", "The formation energy is relative to antiferromagnetic bcc Cr, ferromagnetic fcc Ni and fcc Rh.", "Our list of phases has no other structure of this formula, so none was compared.", "r²SCAN puts the magnetic metals Cr, Fe and Co too low in energy beside many of their compounds, so one that has been made can seem unstable, most of all where that element is among its competing phases. In our tests, the formation energies of CoSb, Co₂P, Zr₂Co, HfCo₂, FeGe, FeSi and Cr₃Si lay about 0.1 to 0.2 eV per atom above measured ones, but those of Pt's alloys with Cr or Fe (CrPt₃, FePt, FePt₃ and Fe₃Pt) lay about as far below.", "r²SCAN can give a metal moments that are too large, or that the real one lacks, and can choose the wrong order."], "values": {"formation_energy_eV_per_atom": -0.001, "energy_above_hull_meV_per_atom": 50, "cohesive_energy_eV_per_atom": 4.7, "band_gap_eV": 0.0, "states_at_fermi_level_per_eV_per_atom": 1.03, "unenhanced_sommerfeld_coefficient_mJ_per_K2_per_mol_of_atoms": 2.42, "density_g_per_cm3": 9.7, "volume_Å3_per_atom": 11.6, "magnetic_order": "ferrimagnetic", "kind_of_order_is_decided_in_this_method": true, "net_moment_μB_per_formula_unit": 2.57, "dimensions_of_bonding": 3, "is_polar": false, "nearest_neighbours_Å": {"Ni–Ni": 2.45, "Cr–Rh": 2.52}, "neighbours": {"Cr": "4 Rh at 2.52 Å and 8 Ni (2 at 2.55, 2 at 2.57 and 4 at 2.58 Å) [cuboctahedron]", "Ni1": "7 Ni at 2.45 to 2.64 Å, 1 Cr at 2.55 Å and 4 Rh (2 at 2.57 and 2 at 2.58 Å) [cuboctahedron]", "Ni2": "8 Ni at 2.49 to 2.58 Å, 3 Rh (1 at 2.53 and 2 at 2.55 Å) and 1 Cr at 2.57 Å [cuboctahedron]", "Ni3": "8 Ni at 2.45 to 2.54 Å, 2 Rh at 2.57 and 2.59 Å and 2 Cr at 2.58 Å [cuboctahedron]", "Rh": "2 Cr at 2.52 Å, 9 Ni at 2.53 to 2.59 Å and 1 Rh at 2.61 Å [cuboctahedron]"}, "shortest_distances_of_other_pairs_Å": {"Cr–Cr": 3.56}, "lowest_mixture_of_other_formulas": [{"formula": "Ni", "share_of_atoms": 0.667}, {"formula": "CrRh3", "space_group": "Pm-3m", "share_of_atoms": 0.222, "formation_energy_eV_per_atom": -0.155, "structure_is_from": "the Materials Project"}, {"formula": "CrRh", "space_group": "P4/mmm", "share_of_atoms": 0.111, "formation_energy_eV_per_atom": -0.15, "structure_is_by_analogy": true}], "energy_above_that_mixture_meV_per_atom": 50}, "structure": {"cell": {"a": 10.817, "b": 3.562, "c": 5.717, "beta": 108.56}, "sites": [["Cr", "2a", 0, 0, 0], ["Ni", "4i", 0.1151, 0, 0.6734], ["Ni", "4i", 0.2251, 0, 0.3347], ["Ni", "4i", 0.3275, 0, 0.9992], ["Rh", "4i", 0.4439, 0, 0.6707]], "relaxed_in": "r²SCAN", "before_relaxation": {"source": "a calculated one from the Alexandria database", "space_group": "C2/m", "cell": {"a": 10.919, "b": 3.574, "c": 5.742, "beta": 108.69}, "sites": [["Cr", "2a", 0, 0, 0], ["Ni", "4i", 0.1152, 0, 0.677], ["Ni", "4i", 0.2242, 0, 0.3318], ["Ni", "4i", 0.3304, 0, 0.9983], ["Rh", "4i", 0.4456, 0, 0.6761]]}}, "run_times": {"relaxation_and_ground_state": ["The learned potential PET-OMat, first guess at the structure, which DFT may not use (9 atoms): 10 s on 4 vCPUs (AMD EPYC).", "r²SCAN single point, 2 runs (9 atoms): 16 s (432 k-points, light settings) and 18 s (108 k-points, spin-polarised) on 4 vCPUs (AMD EPYC).", "r²SCAN single point, 17 runs (spin-polarised): from 11 s (9 atoms, 432 k-points, light settings) to 84 s (18 atoms, 480 k-points) on 16 vCPUs (AMD EPYC), summing to 7.5 min.", "r²SCAN relaxation, 5 runs (spin-polarised): from 24 s (9 atoms, 432 k-points, 5 steps) to 84 s (18 atoms, 210 k-points, 5 steps) on 16 vCPUs (AMD EPYC), summing to 4.2 min.", "r²SCAN single point, with its SCF unconverged, 2 runs (18 atoms, spin-polarised, light settings): 4.8 min (240 k-points) and 9.1 min (216 k-points) on 16 vCPUs.", "r²SCAN single point, 3 runs (18 atoms, spin-polarised, light settings): from 7.5 min to 18 min (both of those: 216 k-points) on 32 vCPUs, summing to 35 min.", "r²SCAN single point (18 atoms, 270 k-points, spin-polarised, light settings): 44 s on 16 vCPUs (AMD EPYC).", "r²SCAN single point with band energies, 2 runs (9 atoms, 960 k-points, bands at 293 k-points, spin-polarised): 33 to 37 s each on 16 vCPUs (AMD EPYC).", "Together these used 26 vCPU-hours."]}}